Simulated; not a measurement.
{"material": "amorphous Si₆₅Ge₁₅B₁₁La₉ oxide", "nominal_atomic_percent": {"B": 3.79, "Ge": 5.17, "La": 3.1, "O": 65.52, "Si": 22.41}, "how_its_cells_were_made": "The learned potential PET-MAD-S 1.6 cooled 6 melts of about 100 atoms (starting temperature 3700 to 4500 K) at 100 to 120 K/ps, with its pressure corrected to DFT's, to 45% of their starting temperature, and then to 300 K in a few ps. VASP, in r²SCAN+rVV10 without spin, then relaxed each glass's atoms and volume at 0 K. Springs kept the hot anions from pairing. So fast a quench leaves more disorder than a real glass has, and the composition may really crystallise or unmix.", "cells": 6, "density": {"method": "The volume that VASP's r²SCAN+rVV10 gave after the learned potential's quench.", "known_error": "It was 4% from the measured density (root mean square) in 45 oxide glasses and dense films.", "g_per_cm3": 2.83}, "thermal_conductivity": {"method": "Calculated by the harmonic theory of Allen and Feldman, in r²SCAN+rVV10 without spin, by our plane-wave PAW DFT code. That relaxed each cell's atoms again at its volume, to 0.003 eV/Å, and found its force constants by perturbation theory, at 500 eV and Γ. They were interpolated to 4×4×4 wavevectors, with the long-ranged forces of the Born charges. A mode's diffusivity sums its couplings to the others by the heat flux, and we gave that sum's delta function a Gaussian's standard deviation of 1.4 to 1.5 meV, which is four spacings of the lower half of the modes. The modes have Bose–Einstein statistics, and the structure is frozen at every temperature. Anharmonicity, the long free paths of sound waves, any electrons' heat and a film's interfaces are left out.", "known_error": "It usually reads low, and it failed its check on films. For about 55 bulk oxide glasses at room temperature, it gave a median 0.8 of the measured value, and 0.65 to 1.1 for eight in ten. About a quarter of those were measured as diffusivities, which we multiplied by our own heat capacities. For 19 oxide and nitride films the median was 0.8 too, but that range was 0.5 to 1.6, and it predicted the changes between one laboratory's films no better than assuming none. In–Zn and In–Ga–Zn oxides read 0.45 to 0.75, and no oxide of Hf or Zr could be checked. Other temperatures are nearly unchecked, and the cold values can be much lower still, as Si₃N₄'s was at 100 K.", "numerical_tests": "In tests on three to fourteen oxide cells each, other k-points, a higher cutoff or HSE06 moved the value at 300 K by under 2%. Twice the atoms moved Al₂O₃'s by 2%, and SiO₂'s by −1 ± 8%. VASP's force constants, with our own sum, agreed within 3% in two cells.", "cautions": ["Some of these results are doubtful; see the notes after them."], "at_300_k_w_per_m_k": 0.669, "its_standard_error_over_the_cells": 0.006, "by_cell_at_300_k_w_per_m_k": {"1": 0.647, "2": 0.691, "3": 0.659, "4": 0.67, "5": 0.675, "6": 0.67}, "thermal_diffusivity_at_300_k_mm2_per_s": 0.389, "by_temperature_w_per_m_k": {"100 K": 0.376, "150 K": 0.492, "200 K": 0.57, "250 K": 0.626, "300 K": 0.669, "400 K": 0.728, "500 K": 0.766, "600 K": 0.792}, "notes_on_the_results": {"cautions": ["In cells 2 and 5, some interpolated modes away from Γ are imaginary, and are left out."]}}, "minimum_thermal_conductivity": {"method": "Cahill and Pohl's formula, for comparison, with the speeds of sound from Voigt's averages of VASP's r²SCAN+rVV10 elastic constants. For those a learned potential proposed how the ions follow a strain.", "known_error": "For about 75 oxides and nitrides, the value at 300 K was a median 1.0 times the measured one, and 0.7 to 1.6 for eight in ten. Such cells' Young's moduli average about a fifth under the measured ones, so the speeds are probably a tenth low.", "longitudinal_and_transverse_speeds_km_per_s": [4.85, 2.78], "at_300_k_w_per_m_k": 0.87, "at_high_temperature_w_per_m_k": 0.96}, "thermodynamics": {"method": "Our harmonic sums over the same r²SCAN+rVV10 modes of our DFT code, at constant volume.", "known_error": "They weren't checked against measurements. They leave out anharmonicity, expansion, the glass transition and the configurational entropy.", "heat_capacity_j_per_g_k": {"100 K": 0.241, "150 K": 0.36, "200 K": 0.458, "250 K": 0.54, "300 K": 0.608, "400 K": 0.713, "500 K": 0.784, "600 K": 0.832}, "vibrational_entropy_at_300_k_j_per_k_and_mole_of_atoms": 16.0, "zero_point_energy_mev_per_atom": 98.8}, "vibrations": {"method": "Our sums over the same harmonic r²SCAN+rVV10 modes and Allen–Feldman diffusivities of our DFT code, with the cells pooled. A participation ratio is 1 where all atoms share a mode's energy equally.", "known_error": "They weren't checked against measurements. In four cells of various glasses, VASP's wavenumbers agreed within about 5 cm⁻¹ (root mean square). So small a cell describes the lowest band poorly, and overstates a localised mode's participation ratio.", "columns": ["per cent of the modes", "their mean diffusivity in mm²/s", "per cent of the conductivity at 300 K", "their mean participation ratio at Γ", "per cent of the infrared intensity at Γ, by the Born charges of every cell"], "by_wavenumber_per_cm": {"0 to 100": [8.5, 0.736, 25.7, 0.32, 0.3], "100 to 200": [12.9, 0.552, 28.4, 0.41, 1.1], "200 to 300": [12.5, 0.398, 18.5, 0.43, 2.7], "300 to 400": [12.0, 0.291, 11.6, 0.41, 4.4], "400 to 500": [10.2, 0.242, 7.1, 0.39, 8.0], "500 to 600": [6.0, 0.172, 2.5, 0.3, 3.4], "600 to 700": [6.4, 0.152, 1.9, 0.23, 3.6], "700 to 800": [5.8, 0.153, 1.4, 0.22, 4.0], "800 to 900": [4.4, 0.093, 0.5, 0.13, 6.8], "900 to 1000": [5.3, 0.107, 0.5, 0.12, 17.4], "1000 to 1100": [7.2, 0.201, 1.0, 0.17, 25.3], "1100 to 1200": [5.5, 0.231, 0.7, 0.15, 11.7], "1200 to 1300": [1.1, 0.115, 0.1, 0.06, 2.4], "1300 to 1400": [1.2, 0.083, 0.0, 0.03, 5.1], "1400 to 1500": [0.8, 0.087, 0.0, 0.03, 3.6], "1500 to 1600": [0.1, 0.062, 0.0, 0.02, 0.3]}}, "dielectric_response": {"method": "Perturbation theory in r²SCAN+rVV10 by our DFT code, on a shifted 2×2×2 mesh, with the ions' part from the harmonic modes at Γ. One soft mode can dominate that part in a cell, so these are medians over every cell.", "known_error": "These weren't themselves checked against measurements. In 356 oxide cells both constants were a median 2% above those of a method in VASP, whose static constant erred by about 25% against measured oxides. That one was 1.6 to 1.8 times too high for five of nine films with much La or Zr, and only 0.4 to 0.6 of the four highest measured constants, those of Nb₂O₅, SrTa₂O₆, LaLuO₃ and a bismuth borate.", "electronic_dielectric_constant": 2.39, "static_dielectric_constant": 5.45, "mean_born_charges_e": {"B": 2.23, "Ge": 3.24, "La": 3.71, "O": -1.68, "Si": 3.27}}, "run_times": ["r²SCAN+rVV10 relaxation, perturbation theory with a field and Allen–Feldman sums in our DFT code, 6 runs (96 to 104 atoms): 316 to 574 s each on 16 vCPUs (AMD EPYC)."]}